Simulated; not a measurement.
{"film": "Ru", "face": "Ru(0001)", "precursor": "Ru(EtCp)(dmpd)", "co_reactants": ["(CH3)2NNH2"], "abbreviations": {"dmpd": "2,4-dimethylpentadienyl, C7H11", "Hdmpd": "2,4-dimethyl-1,3-pentadiene, C7H12", "EtCpH": "1-ethylcyclopentadiene, C7H10", "EtCp": "ethylcyclopentadienyl, C7H9"}, "about": "A calculated cycle of thermal atomic layer deposition (ALD), in growth on one face of the film itself, so it says nothing of nucleation on another material. Its values are calculated, and use a measurement only where they say so. The precursor and the process may never have been tried, and volatility wasn't calculated. * marks an adsorbed species, (g) a gas and (s) a solid. Formulas show which atoms are joined, and no multiple bonds.", "caveat": "In rev-vdW-DF2's tests of this slab with Cl, CO and an adatom, a finer k-mesh than the energies' moved an energy of adsorption by up to 0.01 eV (0.5%), a wider cell (where the site was the same) by 0.01 eV (0.6%), and more held layers by 0.07 eV (3.3%), where the percentages are of those energies' mean size.", "series": ["Thermal ALD on Ru(0001) with (CH3)2NNH2, in which the metal's precursor changes", "Thermal ALD on Ru(0001) from Ru(EtCp)(dmpd), in which the co-reactant changes", "Thermal ALD from Ru(EtCp)(dmpd) and (CH3)2NNH2, in which the film or its face changes"], "conditions": "Ru(EtCp)(dmpd) at 10 Pa for 2 s, then (CH3)2NNH2 at 100 Pa for 10 s, each followed by 5 s in vacuum.", "method": {"slab": "The slab was cut from the crystal at rev-vdW-DF2's lattice (a = 2.711, c = 4.276 Å), and is 6.4 Å thick, with its lowest 50% of atoms held.", "dft": "Plane-wave PAW DFT in our DFT code. Each adsorbed fragment and each step was calculated alone on a slab about 11 to 14 Å wide. Learned potentials proposed poses and paths, and rev-vdW-DF2 gave the structures and the adsorbates' harmonic vibrations. r²SCAN+rVV10, optB88-vdW and RPBE are single points on those. optB88-vdW is close kin to rev-vdW-DF2, so their agreement shows little. RPBE has no dispersion, and can leave a molecule unbound on those structures, which acts as a false barrier to its landing, so its kinetics means little for bulky precursors.", "network": "The steps were listed by rule: the loss of each ligand, the scissions of small fragments, chosen transfers of H and of ligands, and the ways to volatile products. A step outside that list may be faster. A metal complex or silane that any of our cycles doses is taken only in the pose in which it lands, even where a step makes it on the face. Some have a form that is lower by 0.2 to about 2 eV, so such a step can be far too slow. A larger ligand breaks down only by the one or two routes that a rough search with the learned potential PET-MAD found easiest, and takes H in one order. That choice matters: for one Ru precursor, adding other cycles' carbon fragments cut the growth 7 to 600 times, and the precursor's own deposition thousands of times.", "rates": "Harmonic transition-state theory, on the adsorbates' own modes less a saddle's lowest, with those under 50 cm⁻¹ raised to that, and ideal gases with their full entropy. There's no tunnelling, and equivalent paths count once. Diffusion and a molecule's landing in its adsorbed state are assumed to have no barrier. An atom joins or leaves a solid, with no barrier, as a bare adatom. On a flat face a lone one usually lies well above the solid, so the last ligand may leave more easily at a real step or island. A metal atom can also do so with one of the face's O, as at a kink, and in a further run with one halogen. Either can give etching, which may or may not be real. Where DFT's layers of a compound film's own elements, or of Al or Zn, gather into islands, atoms also pass straight between those and the solids, which can speed etching as well as growth, though a step's values are a lone adatom's. Other atoms first have to leave theirs.", "simulation": "Our own mean-field rate equations, with 15 sites a nm² and nothing fitted to measurements, ran from the clean face for up to 100 cycles. Residues can go on building up for thousands, so even a growth that isn't marked as still changing may later fall, or stop. By-products never return, one with a metal, Si or B but no C or H leaves no faster than its vapour pressure in that functional allows (where it isn't also a reactant, and the calculated solids and 100 Pa of O2 can make it up; RPBE's is often many powers of ten above the others', and can give false etching), and the face keeps its structure. In a cycle, residues stay on top and block the face, and a solid that their chemical potentials favour is only noted. The precursor was also run by itself, on the steps that all its cycles on this face share, and once more with its metal's carbides, nitrides, oxides and phosphides free to grow and one atomic layer of the film within reach. Any carbon of its own can also become graphite, with no barrier, in a third such run, and in no other. In those three its own O, and its N except on a nitride, are crowded as its other fragments are. No other solid has a surface of its own, so the model can miss the growth of an oxide that ends a real window. The cycles ended sooner only where they repeated exactly, or were very slow to integrate. Any others are marked as still changing if their deposit varied by over 5% plus 0.005 atoms a nm² in the last 30, unless they swing. A swing's mean can depend on the time steps. Bare foreign adatoms that are under 1e-20 a site name no solid, unless the face also holds islands of them, or bare carbon chains.", "crowding": "A fragment's binding weakens as in DFT's layers of it, or of one with the same two or more atoms other than H, and steeply beyond the densest, which a small cell can make too sharp for a large ligand. Any other, and NH3, is raised by the layer's spreading pressure times its van der Waals footprint, and if it's volatile by at most its binding. Any attraction in DFT's layers is left out, unless single atoms gather into islands. A gas with a calculated vapour pressure counts as volatile above 1e-4 Pa, a sharp switch that can itself start or stop the growth. Only this cycle's own layers lend their curves, so another cycle on this face may crowd the same fragment differently. A molecule that may lie on top of the layer takes almost no room, so one that evaporates slowly can pile up past a layer. A metal complex's saddle is raised as its reactants are, and any other by the mean of its two sides. There are no hydrogen bonds between unlike species, so NH3 and H2O are hindered too much. In 5678 of our rev-vdW-DF2 calculations of a fragment or a saddle in a layer of another, made after this rule was chosen, the mean rise was 0.52 eV, and 0.80 eV by this rule, whose mean error was 0.50 eV (77% of the rises' mean size). 40% of those layers were of O, CO, Cl or F, and 75% on pure metals. A full layer can jam, since a step's products need their whole size in it, which can give a false lack of growth. Growth can be very sensitive to those sizes: making one residue 7% smaller cut one cycle's a hundredfold, and giving fragments that differ only in H their own sizes, in place of one, moved some onsets by over 200 K, in several functionals alike. The model also assumes that H crowds only H, that bare metal atoms crowd only each other, that a co-reactant's own O, N, halogen, Si, B, Al or Zn species crowd only each other (but for O beside a halide or oxide precursor), and that all the rest crowd each other. In DFT's layers those groups do crowd each other. The assumption stands in for a real layer's defects and for reactions on top of it, so the groups' amounts can add up to more than a real face holds. One further run has a single group. Where a layer was calculated in two cells, and its lone fragment binds more strongly in the wider one than in the narrower, that gain is left out, as is any smaller repulsion."}, "checks_against_measurements": ["This model missed our pass mark against published processes (70% of each outcome right, and temperatures within 50 K, better than guessing their median and 75% in order). So did an earlier version, whose cases guided its changes. It ran at its own doses, on flat faces, and is fitted to no case, but wasn't built blind to any. Growth counted, self-limited or not, at any temperature that the paper tried, unless one foreign solid stayed favoured. The figures are rev-vdW-DF2's. Its new cases are too few for a pass. Of 6 processes that grew the metal, it grew it in 3, but all of those are just old cases with one more dose. In 6 that grew an oxide or a nitride, it grew no metal, but nothing else either. For 7 precursors, its temperatures of decomposition were a mean 219 K from the published ones (42% of the absolute temperature; +162 K with its sign), or 120 K (23%; +40 K) if their carbon can become graphite, against 85 K for guessing their median. Many of the published ones are only upper bounds, and one is disputed. On the old cases, which are no test of the changes, it grew the metal in 19 of the 24 that did (RPBE in 4, and rev-vdW-DF2 in 2 if every adsorbate crowds every other), and wrongly in 3 of the 11 that didn't. It was off by 78 K (16%; +58 K) in 18 lowest reported temperatures of growth, against 47 K for guessing, and by 267 K (50%; +255 K) in 8 of decomposition, or 126 K (24%; +37 K) with graphite, against 86 K. Temperatures outside 50 to 650 °C count as those ends, and without graphite 9 of the 15 precursors didn't decompose below 650 °C. Most of the processes that grew the metal burn the ligands of Ru, Rh or Ir, and none confirms the model's growth from a chloride, or of a silicide or an aluminide.", "Against the tabulated enthalpies of 26 whole reactions of 12 precursors (halides, carbonyls and RuO₄), for each molecule of precursor, the mean absolute error was 1.57 eV (47% of the mean size) in rev-vdW-DF2, 1.59 (47%) in r²SCAN+rVV10, 1.94 (57%) in optB88-vdW and 1.76 (52%) in RPBE. Every one was too far uphill in every method, so the methods' spread doesn't show this error. VASP repeated three of them in all but RPBE, and was a further 0.05 to 0.36 eV uphill (2% to 13% of the error). In rev-vdW-DF2, 93 differences between them of over 0.3 eV (5.1 on average) were 15% off, and 95% had the right sign. So rev-vdW-DF2 missed our pass mark (0.5 eV and 15%). For 3 that burn two precursors' ligands, the mean absolute error was 5.53 eV (8.9% of the mean size) in rev-vdW-DF2, 4.46 (7.1%) in r²SCAN+rVV10, 5.67 (9.1%) in optB88-vdW and 4.88 (7.8%) in RPBE. So rev-vdW-DF2 missed our pass mark (the same).", "Against 15 barriers of small molecules on Ru, Rh, Ir and NiAl, derived from measurements (three are those of functionals that match molecular beams, one of them RPBE), the mean absolute error was 0.41 eV (46% of the mean size) in rev-vdW-DF2, 0.50 (55%) in r²SCAN+rVV10, 0.35 (39%) in optB88-vdW and 0.16 (18%) in RPBE. On average rev-vdW-DF2 put the 7 from the gas 0.56 eV (77%) too low, the 5 splittings on the surface 0.29 eV (31%) too low and the 3 recombinations 0.28 eV (22%) too high. In rev-vdW-DF2, 29 differences between them of over 0.2 eV (0.87 on average) were 58% off, and 86% had the right sign. So rev-vdW-DF2 missed our pass mark (0.2 eV and 25%, with differences under 50% off and 85% right in sign). RPBE met it. Trends between faces are barely tested. No measured case had a halogen, a precursor or a large ligand, or was on Mo or a silicide.", "Against 9 binding energies of H, O and small molecules on Ru, Rh and Ir, derived from measurements, the mean absolute error was 0.33 eV (29% of the mean size) in rev-vdW-DF2, 0.49 (43%) in r²SCAN+rVV10, 0.33 (29%) in optB88-vdW and 0.29 (25%) in RPBE. In rev-vdW-DF2, all of them were too strong. RPBE's error is mostly that of NH₃ and two alkanes, which it binds too weakly or not at all. In rev-vdW-DF2, 7 differences between them of over 0.2 eV (0.61 on average) were 25% off, and 100% had the right sign. So rev-vdW-DF2 missed our pass mark (0.2 eV and 25%, with differences under 50% off and 85% right in sign). Trends between faces are barely tested. No measured case had a halogen, a precursor or a large ligand, or was on Mo or a compound."], "this_network": {"fragments": 110, "steps": {"with a saddle": 154, "with an estimated top": 3}, "layers": 13}, "how_steps_are_given": "Each functional's list is the reaction energy and the barrier (electronic, in eV), and log10 of the rate constant per second at 200, 300 and 400 °C. All are for the bare face, and count from reactants that lie apart, so crowding changes them. A rate is the constant times each reactant's coverage, and a landing's is for one site at its dose's pressure. The bonds and the prefactor are rev-vdW-DF2's, and the prefactor goes with the electronic barrier at 300 °C. The lists of fastest steps rank only scissions, chosen transfers and desorption, and not additions or most other reverse steps, which may be faster.", "cycle": {"simulation": "rev-vdW-DF2's at 425 °C", "outcome": "self-limited growth, with solid C favoured", "its last cycle's balance for each Ru atom, to two figures, without traces but with side reactions, which an endless supply of gas can make huge": "Ru(EtCp)(dmpd)(g) + 51 (CH3)2NNH2(g) → Ru(s) + 15 CH3NCH2(g) + 86 HCN(g) + 130 H2(g) + 0.36 N2(g)", "route": "One closed route along that cycle's net flows, for one unit of Ru. Others run beside it, so its net reaction needn't be the balance.", "net": {"reaction": "Ru(EtCp)(dmpd)(g) + 14 (CH3)2NNH2(g) → Ru(s) + 14 CH3NCH2(g) + 14 HCN(g) + 24 H2(g)", "electronic energy, and free energy at 200, 300 and 400 °C with each gas at 1 bar, in eV": {"rev-vdW-DF2": [26.83, -5.84, -11.2, -16.63], "r²SCAN+rVV10": [30.76, -1.91, -7.27, -12.7], "optB88-vdW": [24.67, -8.0, -13.36, -18.79], "RPBE": [20.36, -12.31, -17.66, -23.1]}, "agreement": "The functionals agree on the sign at 300 °C, where they differ by up to 10.39 eV, or 84% of its mean size.", "by_other_methods": {"about": "Enthalpy at 298 K, partly from measurement. The gases and the solid's free atoms are in each method, in Gaussians, with rev-vdW-DF2's vibrations. The atoms condense by their elements' measured enthalpies of sublimation (CRC Handbook, 2000), and a compound forms from its elements in rev-vdW-DF2. It has no spin–orbit coupling, whose lowering of a heavy atom would put deposition further downhill. No rate or simulation uses it. Against the tabulated enthalpies of 12 reductions of gaseous halides and oxides by H₂, the mean absolute error was 0.46 eV (20% of the mean size) in ωB97M-V, 0.55 (23%) in ωB97M(2) and 0.35 (15%) in CCSD(T). So ωB97M-V missed our pass mark (0.5 eV and 15%). On the 26 reactions by which the slabs' methods were checked, the mean absolute error was 0.72 eV (21% of the mean size) in ωB97M-V, 0.85 (25%) in ωB97M(2) and 0.32 (9.4%) in CCSD(T). On the 3 that burn ligands, the mean absolute error was 1.68 eV (2.7% of the mean size) in ωB97M-V, 1.68 (2.7%) in ωB97M(2) and 0.32 (2.1%) in CCSD(T) (on the 1 that gave a value). No scored case had Rh or Ir.", "enthalpy_at_25_°C_eV": {"CCSD(T)": 17.4, "ωB97M-V": 20.0, "ωB97M(2)": 19.4}}}, "doses": [{"dose": "Ru(EtCp)(dmpd)", "sum": "Ru(EtCp)(dmpd)(g) + 2 CCHCHC* + 2 CCHC* → Ru(s) + 4 CCHCHC(C)CHC* + 7 H2(g)", "steps": [{"step": "Ru(EtCp)(dmpd)(g) → Ru(EtCp)(dmpd)*", "rev-vdW-DF2": [-1.49, 0.0, 3.7, 3.6, 3.6], "r²SCAN+rVV10": [-1.93, 0.0, 3.7, 3.6, 3.6], "optB88-vdW": [-1.49, 0.0, 3.7, 3.6, 3.6], "RPBE": [0.62, 0.62, -7.1, -5.9, -5.0]}, {"step": "Ru(EtCp)(dmpd)* → Ru(CH3C(CH)CHC(CH2)CH3)(EtCp)* + H*", "rev-vdW-DF2": [-2.95, 0.38, 10.8, 11.2, 11.5], "r²SCAN+rVV10": [-3.11, 0.36, 11.1, 11.4, 11.6], "optB88-vdW": [-2.75, 0.55, 9.0, 9.7, 10.2], "RPBE": [-1.98, 1.07, 3.5, 5.1, 6.3], "bonds_at_the_saddle": "C–H 1.45 Å", "log10_prefactor": 14.5}, {"step": "Ru(CH3C(CH)CHC(CH2)CH3)(EtCp)* → Ru(EtCp)* + CH3C(CH)CHC(CH2)CH3*", "rev-vdW-DF2": [-0.31, 0.37, 9.3, 9.9, 10.4], "r²SCAN+rVV10": [-0.4, 0.34, 9.7, 10.2, 10.6], "optB88-vdW": [-0.29, 0.43, 8.7, 9.4, 9.9], "RPBE": [-0.49, 0.33, 9.8, 10.3, 10.7], "bonds_at_the_saddle": "Ru–C 2.72 Å", "log10_prefactor": 13.2}, {"step": "Ru(EtCp)* → Ru(cyclo[C(CHCH3)CHCHCHCH])* + H*", "rev-vdW-DF2": [-0.16, 0.72, 6.3, 7.3, 8.1], "r²SCAN+rVV10": [-0.23, 0.71, 6.4, 7.4, 8.2], "optB88-vdW": [0.09, 0.83, 5.1, 6.3, 7.2], "RPBE": [0.87, 1.09, 2.3, 4.0, 5.3], "bonds_at_the_saddle": "C–H 1.62 Å", "log10_prefactor": 13.6}, {"step": "Ru(cyclo[C(CHCH3)CHCHCHCH])* → Ru* + cyclo[C(CHCH3)CHCHCHCH]*", "rev-vdW-DF2": [-0.47, 0.45, 7.8, 8.7, 9.4], "r²SCAN+rVV10": [-0.49, 0.44, 8.0, 8.9, 9.5], "optB88-vdW": [-0.51, 0.43, 8.1, 8.9, 9.6], "RPBE": [-0.56, 0.45, 7.9, 8.8, 9.4], "bonds_at_the_saddle": "Ru–C 2.54 Å", "log10_prefactor": 12.7}, {"step": "CH3C(CH)CHC(CH2)CH3* → CH3C(C)CHC(CH2)CH3* + H*", "rev-vdW-DF2": [-0.42, 0.18, 12.1, 12.3, 12.5], "r²SCAN+rVV10": [-0.47, 0.18, 12.1, 12.4, 12.5], "optB88-vdW": [-0.4, 0.21, 11.8, 12.1, 12.3], "RPBE": [-0.41, 0.2, 11.9, 12.2, 12.4], "bonds_at_the_saddle": "C–H 1.56 Å", "log10_prefactor": 13.9}, {"step": "CH3C(C)CHC(CH2)CH3* → CH3C(C)CHC(CH)CH3* + H*", "rev-vdW-DF2": [-0.51, 0.31, 10.9, 11.3, 11.6], "r²SCAN+rVV10": [-0.6, 0.26, 11.5, 11.8, 12.0], "optB88-vdW": [-0.42, 0.4, 10.0, 10.6, 11.0], "RPBE": [-0.48, 0.34, 10.6, 11.1, 11.4], "bonds_at_the_saddle": "C–H 1.48 Å", "log10_prefactor": 14.0}, {"step": "CH3C(C)CHC(CH)CH3* → CH3C(C)CHC(C)CH3* + H*", "rev-vdW-DF2": [-0.4, 0.16, 12.3, 12.5, 12.6], "r²SCAN+rVV10": [-0.44, 0.16, 12.4, 12.6, 12.7], "optB88-vdW": [-0.39, 0.19, 12.1, 12.3, 12.5], "RPBE": [-0.4, 0.17, 12.2, 12.4, 12.6], "bonds_at_the_saddle": "C–H 1.56 Å", "log10_prefactor": 13.9}, {"step": "cyclo[C(CHCH3)CHCHCHCH]* → cyclo[C(CHCH2)CHCHCHCH]* + H*", "rev-vdW-DF2": [-0.41, 0.56, 8.0, 8.8, 9.4], "r²SCAN+rVV10": [-0.52, 0.54, 8.2, 9.0, 9.6], "optB88-vdW": [-0.26, 0.66, 6.9, 7.9, 8.7], "RPBE": [-0.18, 0.69, 6.5, 7.6, 8.4], "bonds_at_the_saddle": "C–H 1.38 Å", "log10_prefactor": 13.7}, {"step": "cyclo[C(CHCH2)CHCHCHCH]* → cyclo[C(CHCH)CHCHCHCH]* + H*", "rev-vdW-DF2": [-0.18, 0.42, 9.8, 10.3, 10.7], "r²SCAN+rVV10": [-0.22, 0.42, 9.8, 10.4, 10.8], "optB88-vdW": [-0.1, 0.49, 9.0, 9.7, 10.2], "RPBE": [-0.09, 0.5, 8.9, 9.6, 10.1], "bonds_at_the_saddle": "C–H 1.59 Å", "log10_prefactor": 14.0}, {"step": "CH3C(C)CHC(C)CH3* → CH3C(C)CH* + CH3CC*", "rev-vdW-DF2": [0.49, 1.47, -1.6, 1.1, 2.9], "r²SCAN+rVV10": [0.43, 1.51, -2.0, 0.7, 2.6], "optB88-vdW": [0.57, 1.55, -2.4, 0.4, 2.4], "RPBE": [0.4, 1.47, -1.5, 1.1, 2.9], "bonds_at_the_saddle": "C–C 2.09 Å", "log10_prefactor": 14.0}, {"step": "cyclo[C(CHCH)CHCHCHCH]* → cyclo[C(CHC)CHCHCHCH]* + H*", "rev-vdW-DF2": [-0.24, 0.36, 10.5, 11.0, 11.4], "r²SCAN+rVV10": [-0.29, 0.35, 10.5, 11.0, 11.4], "optB88-vdW": [-0.18, 0.4, 10.0, 10.6, 11.0], "RPBE": [-0.21, 0.38, 10.2, 10.8, 11.2], "bonds_at_the_saddle": "C–H 1.61 Å", "log10_prefactor": 14.1}, {"step": "cyclo[C(CHC)CHCHCHCH]* → CHCHCHC(CH)CHC*", "rev-vdW-DF2": [0.29, 0.95, 3.1, 4.8, 6.0], "r²SCAN+rVV10": [0.22, 1.0, 2.5, 4.3, 5.5], "optB88-vdW": [0.44, 1.01, 2.5, 4.2, 5.5], "RPBE": [0.43, 1.0, 2.5, 4.3, 5.5], "bonds_at_the_saddle": "C–C 1.99 Å", "log10_prefactor": 13.1}, {"step": "CHCHCHC(CH)CHC* → CCHCHC(CH)CHC* + H*", "rev-vdW-DF2": [-0.34, 0.25, 11.5, 11.8, 12.1], "r²SCAN+rVV10": [-0.38, 0.25, 11.5, 11.8, 12.1], "optB88-vdW": [-0.31, 0.27, 11.2, 11.6, 11.9], "RPBE": [-0.33, 0.25, 11.4, 11.8, 12.0], "bonds_at_the_saddle": "C–H 1.60 Å", "log10_prefactor": 14.0}, {"step": "CCHCHC(CH)CHC* → CCHCHC(C)CHC* + H*", "rev-vdW-DF2": [-0.23, 0.34, 10.6, 11.2, 11.6], "r²SCAN+rVV10": [-0.27, 0.39, 10.1, 10.7, 11.2], "optB88-vdW": [-0.18, 0.29, 11.2, 11.6, 12.0], "RPBE": [-0.19, 0.18, 12.4, 12.6, 12.8], "bonds_at_the_saddle": "C–H 1.61 Å", "log10_prefactor": 14.2}, {"step": "CH3C(C)CH* → CH3C(C)C* + H*", "rev-vdW-DF2": [0.07, 0.63, 7.6, 8.6, 9.3], "r²SCAN+rVV10": [0.05, 0.65, 7.5, 8.5, 9.2], "optB88-vdW": [0.16, 0.71, 6.8, 7.9, 8.7], "RPBE": [0.14, 0.7, 6.9, 8.0, 8.7], "bonds_at_the_saddle": "C–H 1.66 Å", "log10_prefactor": 14.2}, {"step": "CH3C(C)C* → CH3CC* + C*", "rev-vdW-DF2": [-0.26, 0.82, 5.0, 6.5, 7.6], "r²SCAN+rVV10": [-0.4, 0.82, 5.1, 6.6, 7.6], "optB88-vdW": [-0.23, 0.82, 5.0, 6.5, 7.6], "RPBE": [-0.21, 0.84, 4.9, 6.4, 7.5], "bonds_at_the_saddle": "C–C 2.05 Å", "log10_prefactor": 13.8}, {"step": "CH3CC* → CH3C* + C*", "times": "2", "rev-vdW-DF2": [-0.33, 0.95, 3.1, 4.8, 6.0], "r²SCAN+rVV10": [-0.43, 0.98, 2.9, 4.6, 5.9], "optB88-vdW": [-0.35, 0.95, 3.2, 4.9, 6.1], "RPBE": [-0.28, 0.96, 3.0, 4.7, 5.9], "bonds_at_the_saddle": "C–C 2.07 Å", "log10_prefactor": 13.2}, {"step": "CCHC* → CHC* + C*", "rev-vdW-DF2": [-0.33, 0.91, 4.3, 5.9, 7.1], "r²SCAN+rVV10": [-0.47, 0.86, 4.7, 6.3, 7.4], "optB88-vdW": [-0.3, 0.95, 3.9, 5.6, 6.8], "RPBE": [-0.27, 0.96, 3.7, 5.5, 6.7], "bonds_at_the_saddle": "C–C 1.90 Å", "log10_prefactor": 13.9}, {"step": "CH3C* → CH2C* + H*", "times": "2", "rev-vdW-DF2": [-0.1, 0.47, 8.3, 8.9, 9.4], "r²SCAN+rVV10": [-0.18, 0.42, 8.8, 9.3, 9.8], "optB88-vdW": [-0.01, 0.56, 7.3, 8.1, 8.7], "RPBE": [0.08, 0.64, 6.5, 7.5, 8.2], "bonds_at_the_saddle": "C–H 1.61 Å", "log10_prefactor": 13.1}, {"step": "CH2C* → CHC* + H*", "times": "2", "rev-vdW-DF2": [-0.1, 0.81, 6.2, 7.5, 8.4], "r²SCAN+rVV10": [-0.18, 0.77, 6.6, 7.8, 8.7], "optB88-vdW": [0.03, 0.94, 4.8, 6.3, 7.4], "RPBE": [0.05, 0.93, 4.9, 6.4, 7.4], "bonds_at_the_saddle": "C–H 1.48 Å", "log10_prefactor": 14.6}, {"step": "CCHC* + H* → CHCHC*", "rev-vdW-DF2": [-0.09, 0.56, 7.3, 8.3, 9.1], "r²SCAN+rVV10": [-0.06, 0.6, 6.9, 8.0, 8.8], "optB88-vdW": [-0.17, 0.56, 7.3, 8.4, 9.1], "RPBE": [-0.14, 0.56, 7.3, 8.4, 9.1], "bonds_at_the_saddle": "C–H 1.67 Å", "log10_prefactor": 13.3}, {"step": "CHCHC* + C* → CCHCHC*", "rev-vdW-DF2": [-0.28, 1.02, 2.0, 3.9, 5.3], "r²SCAN+rVV10": [-0.14, 1.16, 0.5, 2.7, 4.2], "optB88-vdW": [-0.3, 1.04, 1.8, 3.8, 5.1], "RPBE": [-0.34, 1.01, 2.1, 4.0, 5.4], "bonds_at_the_saddle": "C–C 2.00 Å", "log10_prefactor": 12.9}, {"step": "CCHCHC* + CHC* → CCHCHCCHC*", "times": "3", "rev-vdW-DF2": [0.03, 1.13, 0.9, 3.0, 4.5], "r²SCAN+rVV10": [0.11, 1.23, -0.1, 2.2, 3.8], "optB88-vdW": [-0.01, 1.15, 0.8, 2.9, 4.4], "RPBE": [0.05, 1.18, 0.4, 2.6, 4.2], "bonds_at_the_saddle": "C–C 1.89 Å", "log10_prefactor": 13.0}, {"step": "CCHCHCCHC* + C* → CCHCHC(C)CHC*", "times": "3", "rev-vdW-DF2": [0.17, 1.16, 0.6, 2.7, 4.3], "r²SCAN+rVV10": [0.28, 1.32, -1.2, 1.3, 3.0], "optB88-vdW": [0.17, 1.07, 1.5, 3.5, 4.9], "RPBE": [0.19, 1.01, 2.1, 4.0, 5.3], "bonds_at_the_saddle": "C–C 2.16 Å", "log10_prefactor": 12.9}, {"step": "2 H* → H2*, with no saddle by assumption", "times": "7", "note": "Many starts of H2* fell apart as they relaxed on the learned potential PET-MAD, so the simulation lets it split and rejoin with no saddle, beside any path that has one. DFT didn't test that.", "reaction_energy_eV": {"rev-vdW-DF2": 0.71, "r²SCAN+rVV10": 0.77, "optB88-vdW": 0.67, "RPBE": 0.66}}, {"step": "H2* → H2(g)", "times": "7", "rev-vdW-DF2": [0.52, 0.52, 9.1, 9.9, 10.5], "r²SCAN+rVV10": [0.69, 0.69, 7.3, 8.5, 9.3], "optB88-vdW": [0.44, 0.44, 9.9, 10.6, 11.1], "RPBE": [0.28, 0.28, 11.6, 12.0, 12.3], "log10_prefactor": 14.5}, {"step": "Ru* → Ru(s)", "reaction_energy_eV": {"rev-vdW-DF2": -1.34, "r²SCAN+rVV10": -1.37, "optB88-vdW": -1.26, "RPBE": -1.24}}]}, {"dose": "(CH3)2NNH2", "sum": "4 CCHCHC(C)CHC* + 14 (CH3)2NNH2(g) → 14 CH3NCH2(g) + 2 CCHCHC* + 14 HCN(g) + 2 CCHC* + 17 H2(g)", "steps": [{"step": "CCHCHC(C)CHC* → CCHCHCCHC* + C*", "times": "4", "rev-vdW-DF2": [-0.17, 0.99, 3.0, 4.8, 6.1], "r²SCAN+rVV10": [-0.28, 1.05, 2.4, 4.3, 5.7], "optB88-vdW": [-0.17, 0.9, 4.0, 5.6, 6.8], "RPBE": [-0.19, 0.83, 4.7, 6.3, 7.3], "bonds_at_the_saddle": "C–C 2.16 Å", "log10_prefactor": 13.5}, {"step": "(CH3)2NNH2(g) → (CH3)2NNH2*", "times": "14", "rev-vdW-DF2": [-1.81, 0.0, 5.0, 5.0, 4.9], "r²SCAN+rVV10": [-2.06, 0.0, 5.0, 5.0, 4.9], "optB88-vdW": [-1.81, 0.0, 5.0, 5.0, 4.9], "RPBE": [-0.49, 0.0, 4.5, 3.9, 3.4]}, {"step": "CCHCHCCHC* → CCHCHC* + CHC*", "times": "4", "rev-vdW-DF2": [-0.03, 1.11, 2.3, 4.3, 5.7], "r²SCAN+rVV10": [-0.11, 1.12, 2.2, 4.2, 5.6], "optB88-vdW": [0.01, 1.16, 1.7, 3.8, 5.3], "RPBE": [-0.05, 1.13, 2.1, 4.1, 5.6], "bonds_at_the_saddle": "C–C 1.89 Å", "log10_prefactor": 14.0}, {"step": "(CH3)2NNH2* → N(CH3)2* + NH2*", "times": "14", "rev-vdW-DF2": [-1.45, 0.34, 10.3, 10.8, 11.2], "r²SCAN+rVV10": [-1.55, 0.44, 9.3, 10.0, 10.4], "optB88-vdW": [-1.44, 0.3, 10.7, 11.2, 11.5], "RPBE": [-1.33, 0.34, 10.3, 10.8, 11.2], "bonds_at_the_saddle": "N–N 1.93 Å", "log10_prefactor": 13.8}, {"step": "CCHCHC* → CHCHC* + C*", "times": "2", "rev-vdW-DF2": [0.28, 1.3, -0.4, 1.9, 3.6], "r²SCAN+rVV10": [0.14, 1.3, -0.4, 2.0, 3.6], "optB88-vdW": [0.3, 1.33, -0.7, 1.7, 3.4], "RPBE": [0.34, 1.35, -1.0, 1.5, 3.2], "bonds_at_the_saddle": "C–C 2.00 Å", "log10_prefactor": 13.4}, {"step": "N(CH3)2* → CH3NCH2* + H*", "times": "14", "rev-vdW-DF2": [-0.37, 0.41, 9.7, 10.3, 10.7], "r²SCAN+rVV10": [-0.37, 0.44, 9.4, 10.0, 10.5], "optB88-vdW": [-0.3, 0.49, 8.9, 9.6, 10.1], "RPBE": [-0.29, 0.46, 9.1, 9.8, 10.3], "bonds_at_the_saddle": "C–H 1.50 Å", "log10_prefactor": 13.9}, {"step": "CH3NCH2* → CH3NCH2(g)", "times": "14", "rev-vdW-DF2": [1.98, 1.98, -2.6, 0.9, 3.4], "r²SCAN+rVV10": [2.19, 2.19, -4.9, -0.9, 1.8], "optB88-vdW": [1.92, 1.92, -2.0, 1.4, 3.8], "RPBE": [0.87, 0.87, 9.2, 10.7, 11.7], "log10_prefactor": 18.3}, {"step": "CHCHC* → CCHC* + H*", "times": "2", "rev-vdW-DF2": [0.09, 0.65, 7.6, 8.6, 9.3], "r²SCAN+rVV10": [0.06, 0.66, 7.5, 8.5, 9.2], "optB88-vdW": [0.17, 0.73, 6.7, 7.9, 8.7], "RPBE": [0.14, 0.7, 7.0, 8.1, 8.9], "bonds_at_the_saddle": "C–H 1.67 Å", "log10_prefactor": 14.3}, {"step": "CHC* → CH* + C*", "times": "4", "rev-vdW-DF2": [-0.3, 1.04, 2.1, 3.9, 5.3], "r²SCAN+rVV10": [-0.41, 1.07, 1.8, 3.7, 5.1], "optB88-vdW": [-0.32, 1.03, 2.2, 4.0, 5.4], "RPBE": [-0.26, 1.05, 2.0, 3.9, 5.2], "bonds_at_the_saddle": "C–C 2.12 Å", "log10_prefactor": 13.1}, {"step": "NH2* → NH* + H*", "times": "14", "rev-vdW-DF2": [-0.68, 0.69, 7.2, 8.2, 9.0], "r²SCAN+rVV10": [-0.77, 0.69, 7.2, 8.2, 9.0], "optB88-vdW": [-0.62, 0.75, 6.6, 7.7, 8.5], "RPBE": [-0.55, 0.79, 6.1, 7.3, 8.2], "bonds_at_the_saddle": "N–H 1.36 Å", "log10_prefactor": 14.3}, {"step": "NH* → H* + N*", "times": "14", "rev-vdW-DF2": [-0.18, 1.07, 3.3, 5.1, 6.3], "r²SCAN+rVV10": [-0.25, 1.1, 3.0, 4.8, 6.1], "optB88-vdW": [-0.13, 1.12, 2.9, 4.7, 6.0], "RPBE": [-0.15, 1.09, 3.2, 5.0, 6.2], "bonds_at_the_saddle": "N–H 1.44 Å", "log10_prefactor": 14.5}, {"step": "C* + H* → CH*", "times": "10", "rev-vdW-DF2": [-0.05, 0.79, 4.9, 6.4, 7.5], "r²SCAN+rVV10": [0.04, 0.86, 4.2, 5.8, 7.0], "optB88-vdW": [-0.11, 0.79, 5.0, 6.4, 7.5], "RPBE": [-0.12, 0.78, 5.1, 6.6, 7.6], "bonds_at_the_saddle": "C–H 1.62 Å", "log10_prefactor": 13.4}, {"step": "CH* + N* → HCN*", "times": "14", "rev-vdW-DF2": [1.1, 1.74, -5.2, -1.9, 0.4], "r²SCAN+rVV10": [1.22, 1.9, -6.9, -3.3, -0.8], "optB88-vdW": [1.12, 1.76, -5.4, -2.1, 0.2], "RPBE": [1.07, 1.7, -4.8, -1.6, 0.6], "bonds_at_the_saddle": "C–N 1.88 Å", "log10_prefactor": 13.4}, {"step": "HCN* → HCN(g)", "times": "14", "rev-vdW-DF2": [2.05, 2.05, -4.6, -0.9, 1.7], "r²SCAN+rVV10": [2.3, 2.3, -7.3, -3.1, -0.2], "optB88-vdW": [1.86, 1.86, -2.7, 0.7, 3.1], "RPBE": [1.21, 1.21, 4.3, 6.4, 8.0], "log10_prefactor": 17.1}, {"step": "2 H* → H2*, with no saddle by assumption", "times": "17", "values": "as above"}, {"step": "H2* → H2(g)", "times": "17", "values": "as above"}]}]}, "competing_reactions": {"fastest_steps_of_each_reactant_and_ligand": {"Ru(EtCp)(dmpd)*": [{"step": "Ru(EtCp)(dmpd)* → Ru(CH3C(CH)CHC(CH2)CH3)(EtCp)* + H*", "values": "as above"}, {"step": "Ru(EtCp)(dmpd)* → Ru(cyclo[C(CHCH3)CHCHCHCH])(dmpd)* + H*", "rev-vdW-DF2": [-2.78, 0.31, 10.2, 10.6, 10.9], "r²SCAN+rVV10": [-3.01, 0.33, 9.9, 10.4, 10.7], "optB88-vdW": [-2.47, 0.43, 8.9, 9.5, 10.0], "RPBE": [-1.11, 0.55, 7.6, 8.4, 9.1], "bonds_at_the_saddle": "C–H 1.43 Å", "log10_prefactor": 13.3}, {"step": "Ru(EtCp)(dmpd)* → Ru(EtCp)* + dmpd*", "note": "Its top isn't a converged saddle, but is held where a learned potential's was.", "rev-vdW-DF2": [-2.82, 0.77, 5.0, 6.3, 7.2], "r²SCAN+rVV10": [-3.05, 0.83, 4.3, 5.8, 6.8], "optB88-vdW": [-2.63, 0.8, 4.6, 6.0, 7.0], "RPBE": [-2.04, 0.89, 3.7, 5.3, 6.3], "log10_prefactor": 13.1}, {"step": "Ru(EtCp)(dmpd)* → Ru(EtCp)(dmpd)(g)", "rev-vdW-DF2": [1.49, 1.49, 1.3, 4.0, 6.0], "r²SCAN+rVV10": [1.93, 1.93, -3.4, 0.2, 2.7], "optB88-vdW": [1.49, 1.49, 1.3, 4.0, 6.0], "RPBE": [-0.62, 0.0, 13.0, 13.1, 13.1], "log10_prefactor": 17.2}], "(CH3)2NNH2*": [{"step": "(CH3)2NNH2* → N(CH3)2* + NH2*", "values": "as above"}, {"step": "(CH3)2NNH2* → CH3N(CH2)NH2* + H*", "rev-vdW-DF2": [-0.5, 0.55, 8.1, 8.9, 9.5], "r²SCAN+rVV10": [-0.57, 0.54, 8.2, 9.0, 9.5], "optB88-vdW": [-0.39, 0.66, 7.0, 7.9, 8.6], "RPBE": [-0.31, 0.7, 6.5, 7.6, 8.3], "bonds_at_the_saddle": "C–H 1.45 Å", "log10_prefactor": 13.7}, {"step": "(CH3)2NNH2* → (CH3)2NNH2(g)", "rev-vdW-DF2": [1.81, 1.81, -0.5, 2.6, 4.8], "r²SCAN+rVV10": [2.06, 2.06, -3.3, 0.4, 2.9], "optB88-vdW": [1.81, 1.81, -0.5, 2.6, 4.8], "RPBE": [0.49, 0.49, 13.0, 13.1, 13.1], "log10_prefactor": 18.5}], "dmpd*": [{"step": "dmpd* → CH3C(CH)CHC(CH2)CH3* + H*", "rev-vdW-DF2": [-0.44, 0.32, 10.8, 11.2, 11.5], "r²SCAN+rVV10": [-0.46, 0.3, 11.1, 11.5, 11.7], "optB88-vdW": [-0.41, 0.39, 10.1, 10.6, 11.0], "RPBE": [-0.43, 0.35, 10.5, 11.0, 11.3], "bonds_at_the_saddle": "C–H 1.56 Å", "log10_prefactor": 14.1}], "(EtCp)*": [{"step": "(EtCp)* → cyclo[C(CHCH3)CHCHCHCH]* + H*", "rev-vdW-DF2": [-0.63, 0.17, 12.1, 12.3, 12.4], "r²SCAN+rVV10": [-0.68, 0.17, 12.1, 12.2, 12.4], "optB88-vdW": [-0.57, 0.24, 11.4, 11.7, 11.9], "RPBE": [-0.48, 0.24, 11.3, 11.6, 11.8], "bonds_at_the_saddle": "C–H 1.46 Å", "log10_prefactor": 13.7}]}, "the_precursor_alone": {"about": "One dose and purge of the precursor on the clean face at 400 °C, in rev-vdW-DF2's simulation.", "gases_given_off_less_taken_up_per_nm2": {"H2(g)": 9.0, "Ru(EtCp)(dmpd)(g)": -1.3}, "left_on_each_nm2": {"CCHCHC*": 2.2, "CCHCHC(C)CHC*": 1.1, "CCHC*": 0.38, "CCHCHCCHC*": 0.095}, "one_of_its_routes": "Ru(EtCp)(dmpd)(g) → Ru(s) + CCHCHC(C)CHC* + CCHCHC* + CCHC* + 7 H2(g)", "steps": [{"step": "Ru(EtCp)(dmpd)(g) → Ru(EtCp)(dmpd)*", "values": "as above"}, {"step": "Ru(EtCp)(dmpd)* → Ru(CH3C(CH)CHC(CH2)CH3)(EtCp)* + H*", "values": "as above"}, {"step": "Ru(CH3C(CH)CHC(CH2)CH3)(EtCp)* → Ru(EtCp)* + CH3C(CH)CHC(CH2)CH3*", "values": "as above"}, {"step": "Ru(EtCp)* → Ru(cyclo[C(CHCH3)CHCHCHCH])* + H*", "values": "as above"}, {"step": "Ru(cyclo[C(CHCH3)CHCHCHCH])* → Ru* + cyclo[C(CHCH3)CHCHCHCH]*", "values": "as above"}, {"step": "CH3C(CH)CHC(CH2)CH3* → CH3C(C)CHC(CH2)CH3* + H*", "values": "as above"}, {"step": "CH3C(C)CHC(CH2)CH3* → CH3C(C)CHC(CH)CH3* + H*", "values": "as above"}, {"step": "CH3C(C)CHC(CH)CH3* → CH3C(C)CHC(C)CH3* + H*", "values": "as above"}, {"step": "cyclo[C(CHCH3)CHCHCHCH]* → cyclo[C(CHCH2)CHCHCHCH]* + H*", "values": "as above"}, {"step": "cyclo[C(CHCH2)CHCHCHCH]* → cyclo[C(CHCH)CHCHCHCH]* + H*", "values": "as above"}, {"step": "CH3C(C)CHC(C)CH3* → CH3C(C)CH* + CH3CC*", "values": "as above"}, {"step": "cyclo[C(CHCH)CHCHCHCH]* → cyclo[C(CHC)CHCHCHCH]* + H*", "values": "as above"}, {"step": "cyclo[C(CHC)CHCHCHCH]* → CHCHCHC(CH)CHC*", "values": "as above"}, {"step": "CHCHCHC(CH)CHC* → CCHCHC(CH)CHC* + H*", "values": "as above"}, {"step": "CCHCHC(CH)CHC* → CCHCHC(C)CHC* + H*", "values": "as above"}, {"step": "CH3C(C)CH* → CH3C(C)C* + H*", "values": "as above"}, {"step": "CH3C(C)C* → CH3CC* + C*", "values": "as above"}, {"step": "CH3CC* → CH3C* + C*", "times": "2", "values": "as above"}, {"step": "CH3C* → CH2C* + H*", "times": "2", "values": "as above"}, {"step": "CH2C* → CHC* + H*", "times": "2", "values": "as above"}, {"step": "CHC* + C* → CCHC*", "times": "2", "rev-vdW-DF2": [0.33, 1.23, 0.0, 2.3, 3.9], "r²SCAN+rVV10": [0.47, 1.34, -1.1, 1.4, 3.1], "optB88-vdW": [0.3, 1.25, -0.1, 2.2, 3.8], "RPBE": [0.27, 1.23, 0.1, 2.3, 3.9], "bonds_at_the_saddle": "C–C 1.90 Å", "log10_prefactor": 13.1}, {"step": "CCHC* + H* → CHCHC*", "values": "as above"}, {"step": "CHCHC* + C* → CCHCHC*", "values": "as above"}, {"step": "2 H* → H2*, with no saddle by assumption", "times": "7", "values": "as above"}, {"step": "H2* → H2(g)", "times": "7", "values": "as above"}, {"step": "Ru* → Ru(s)", "values": "as above"}]}, "by_thermodynamics": {"about": "Each reactant's most favourable overall reaction by itself or with the film, whatever its rate, among the calculated solids and this network's gases, by rev-vdW-DF2's free energy at 300 °C.", "Ru(EtCp)(dmpd)": {"reaction": "Ru(EtCp)(dmpd)(g) → Ru(s) + 9 C(s) + 5 CH4(g)", "electronic energy, and free energy at 200, 300 and 400 °C with each gas at 1 bar, in eV": {"rev-vdW-DF2": [-5.27, -7.92, -8.41, -8.88], "r²SCAN+rVV10": [-5.35, -8.01, -8.5, -8.97], "optB88-vdW": [-5.42, -8.07, -8.56, -9.03], "RPBE": [-4.61, -7.27, -7.76, -8.23]}, "agreement": "The functionals agree on the sign at 300 °C, where they differ by up to 0.80 eV, or 10% of its mean size."}, "(CH3)2NNH2": {"reaction": "(CH3)2NNH2(g) → N2(g) + 2 CH4(g)", "electronic energy, and free energy at 200, 300 and 400 °C with each gas at 1 bar, in eV": {"rev-vdW-DF2": [-1.71, -3.26, -3.54, -3.81], "r²SCAN+rVV10": [-1.76, -3.32, -3.59, -3.87], "optB88-vdW": [-1.83, -3.38, -3.66, -3.94], "RPBE": [-2.3, -3.86, -4.13, -4.41]}, "agreement": "The functionals agree on the sign at 300 °C, where they differ by up to 0.59 eV, or 16% of its mean size."}}, "decomposition_in_the_gas": {"method": "Single points in Gaussian bases in our DFT code, on PBE0-D3(BJ) structures, for the single steps that a search with the learned potential OrbMol-v2 found likeliest. Saddles have transition-state theory's rates, and bonds that break without one a ceiling, from rejoining at every collision. The rates are for 10 Pa of the vapour in 100 Pa of N2, and are forward ones alone, so less is lost where the products rejoin. Surfaces, chains and routes of several steps aren't counted, and can be far faster. Against 5 measured rates of silanes' and aluminium alkyls' eliminations at high pressure, the rates were off by a mean factor of 18.1 in ωB97M-V, 19.8 in PBE0-D3(BJ) and 86.0 in r²SCAN-D4. As free-energy barriers, in ωB97M-V, 8 differences between them of over 0.2 eV (0.68 on average) were 29% off, and 100% had the right sign. So ωB97M-V missed our pass mark (tenfold, with differences under 50% off and 85% right in sign). No transition metal's rate was checked, nor the slowing at low pressure. These rates aren't in the simulation.", "Ru(EtCp)(dmpd)": {"fastest_at_400_°C": "Ru(EtCp)(dmpd) → Ru(cyclo[C(CH2)CHCHCHCH])(dmpd) + CH3", "log10 of a ceiling on the calculated channels' forward rate per second at 200, 300 and 400 °C": {"ωB97M-V": [-18.6, -11.9, -7.2], "PBE0-D3(BJ)": [-16.9, -10.5, -6.0], "r²SCAN-D4": [-13.4, -7.6, -3.6], "ωB97M(2)": [-18.8, -12.1, -7.4]}}, "(CH3)2NNH2": {"fastest_at_400_°C": "(CH3)2NNH2 → N(CH3)2 + NH2", "log10 of a ceiling on the calculated channels' forward rate per second at 200, 300 and 400 °C": {"ωB97M-V": [-9.6, -4.9, -1.7], "PBE0-D3(BJ)": [-8.5, -4.0, -1.1], "r²SCAN-D4": [-6.3, -2.5, 0.1], "ωB97M(2)": [-10.2, -5.3, -2.0], "CCSD(T)": [-9.4, -4.7, -1.6]}}}}, "simulated_growth": {"about": "Simulated every 25 °C. Growth is the metal's atoms a nm² in the last cycle, and counts from 0.15. It's unlimited, as in chemical vapour deposition, if it's over 30 or if a dose of the precursor by itself still deposits over a quarter as much after 200 to 1,900 s of it, on the shared steps, which lack any traps or routes that this cycle's add. That deposit may then still be changing, by tenfold or more. What one reactant deposits otherwise is named at about that share, and etching is a net loss of the metal. Such rates assume an endless supply of gas. Self-limited growth needn't be saturated, since the cycle may clear the residues that stop a reactant by itself. A window is where growth is self-limited, the metal's share of the deposit is within 9 at.% of the film's, the precursor doesn't go on depositing with its residues, and no foreign solid is named. One is named only if it's favoured at the end of every dose (in unlimited growth, of the precursor's), among the elements and the incomplete set of compounds, nearly all binary, that were calculated. The face also has to hold over one atom a nm² of each of its foreign elements, even if only in whole ligands, so a solid may be favoured within a window too. Of several, the one that gains most for each of its atoms is named, though another may be more stable. All four functionals put every checked deposition from a halide, a carbonyl or RuO4 too far uphill, by about half of its enthalpy's mean size, so a lack of growth, or etching, may be false even where they agree.", "doubt": "The precursor's carbon has no sink in the model's main runs, so any that stays shuts the face, and limits the growth by assumption. A lack of deposition by the precursor alone, or a window's upper end, is therefore no sign that it's stable. In the other limit, if its carbon can also become graphite with no barrier, which may be too easy, the precursor alone first goes on depositing at 250 °C in rev-vdW-DF2. Only bare C atoms and chains become graphite, so any other fragments can jam the face, and delay that by over 100 K.", "rev-vdW-DF2": {"outcomes": {"50 to 400 °C": "no growth of Ru, with solid C favoured", "425 to 650 °C": "self-limited growth, with solid C favoured"}, "°C": [100, 150, 200, 250, 300, 350, 400], "Ru in a cycle": [0, 0, 0, 0, 0, 0, 0.093], "Ru from the precursor alone, with no sink for its carbon": [0, 0, 0, 0, 0, 0, 0], "Ru from the precursor alone, if its residues can form solids, and its carbon graphite, with no barrier": [0, 0, 0, 1.5, 3.6, 25, 530], "C left in broken ligands by its first dose": [20, 20, 20, 19, 19, 19, 19], "at_400_°C_where_the_cycles_give_no_growth": {"left_on_each_nm2": {"N*": 5.5, "CCHCHC*": 1.9, "CCHC*": 1.1, "CCHCHC(C)CHC*": 0.98}, "most_limiting_step": "CH3NCH2* → CH3NCH2(g), in the dose and purge of (CH3)2NNH2. Its barrier on the bare face is 1.98 eV. Made ten times faster both ways, it raises the growth a few cycles later from 0.093 to 0.29, the most of 40 tried that pile up no residue. Over the last 20 of 200 more cycles the mean growth is 0.29 with that haste, and 0.093 without."}}, "r²SCAN+rVV10": {"outcomes": {"50 to 475 °C": "no growth of Ru, with solid C favoured", "500 to 650 °C": "self-limited growth, with solid C favoured"}, "°C": [100, 150, 200, 250, 300, 350, 400], "Ru in a cycle": [0, 0, 0, 0, 0, 0, 0], "Ru from the precursor alone, with no sink for its carbon": [0, 0, 0, 0, 0, 0, 0], "Ru from the precursor alone, if its residues can form solids, and its carbon graphite, with no barrier": [0, 0, 0, 0, 1.6, 4.0, 42], "C left in broken ligands by its first dose": [21, 20, 20, 20, 19, 19, 19], "at_400_°C_where_the_cycles_give_no_growth": {"left_on_each_nm2": {"N*": 5.7, "CCHCHC(C)CHC*": 2.0, "CCHCHC*": 1.2, "CCHC*": 0.15}}}, "optB88-vdW": {"outcomes": {"50 to 350 °C": "no growth of Ru, with solid C favoured", "375 to 650 °C": "self-limited growth, with solid C favoured"}, "°C": [100, 150, 200, 250, 300, 350, 400], "Ru in a cycle": [0, 0, 0, 0, 0, 0.13, 0.25], "Ru from the precursor alone, with no sink for its carbon": [0, 0, 0, 0, 0, 0, 0], "Ru from the precursor alone, if its residues can form solids, and its carbon graphite, with no barrier": [0, 0, 0, 1.2, 3.9, 30, 380], "C left in broken ligands by its first dose": [18, 18, 18, 18, 18, 18, 18], "at_350_°C_where_the_cycles_give_no_growth": {"left_on_each_nm2": {"N*": 6.1, "CCHCHC*": 2.3, "CCHC*": 0.68, "CCHCHC(C)CHC*": 0.63}, "most_limiting_step": "CH* + N* → HCN*, in the dose and purge of (CH3)2NNH2. Its barrier on the bare face is 1.76 eV. Made ten times faster both ways, it raises the growth a few cycles later from 0.13 to 0.26, the most of 41 tried that pile up no residue. Over the last 20 of 200 more cycles the mean growth is 0.26 with that haste, and 0.13 without."}}, "RPBE": {"outcomes": {"50 to 275 °C": "no growth of Ru, with solid C favoured", "300 to 650 °C": "no growth of Ru"}, "°C": [100, 150, 200, 250, 300, 350, 400], "Ru in a cycle": [0, 0, 0, 0, 0, 0, 0], "Ru from the precursor alone, with no sink for its carbon": [0, 0, 0, 0, 0, 0, 0], "Ru from the precursor alone, if its residues can form solids, and its carbon graphite, with no barrier": [0, 0, 0, 0, 0, 0, 0], "C left in broken ligands by its first dose": [0, 0, 0, 0, 0, 0, 0], "at_400_°C_where_the_cycles_give_no_growth": {"left_on_each_nm2": {"N*": 5.8, "CN*": 0.52}, "most_limiting_step": "Ru(EtCp)(dmpd)* → Ru(cyclo[C(CHCH3)CHCHCHCH])(dmpd)* + H*, in the dose and purge of Ru(EtCp)(dmpd). Its barrier on the bare face is 0.55 eV. Made ten times faster both ways, it raises the growth a few cycles later from 1.6e-08 to 1.6e-07, the most of 55 tried that pile up no residue. Over the last 20 of 200 more cycles the mean growth is 1.6e-07 with that haste, and 1.6e-08 without."}}, "rev-vdW-DF2, if every adsorbate crowds every other": {"50 to 375 °C": "no growth of Ru, with solid C favoured", "400 to 425 °C": "self-limited growth, with solid C favoured", "450 to 650 °C": "self-limited growth"}}, "one_simulated_cycle": {"about": "Cycle 100 of rev-vdW-DF2's simulation at 425 °C, on each nm². Only the largest amounts are given.", "doses": [{"dose": "Ru(EtCp)(dmpd)", "gases_given_off_less_taken_up": {"H2(g)": 0.86, "HCN(g)": 0.27, "Ru(EtCp)(dmpd)(g)": -0.17}, "left_after_its_purge": {"N*": 4.2, "CCHCHC*": 1.6, "CCHCHC(C)CHC*": 1.4, "CCHC*": 0.56, "CCHCHCCHC*": 0.072}}, {"dose": "(CH3)2NNH2", "gases_given_off_less_taken_up": {"H2(g)": 22, "HCN(g)": 15, "(CH3)2NNH2(g)": -8.8, "CH3NCH2(g)": 2.5, "N2(g)": 0.061}, "left_after_its_purge": {"N*": 4.5, "CCHC*": 1.7, "CCHCHC*": 1.6, "CCHCHC(C)CHC*": 0.66, "C*": 0.24, "C2*": 0.09}}]}, "simulated_window_up_to_400_°C": {"rev-vdW-DF2": "none", "r²SCAN+rVV10": "none", "optB88-vdW": "none", "RPBE": "none", "agreement": "No functional has one.", "rev-vdW-DF2, if every adsorbate crowds every other": "none", "self-limited growth, without the window's other conditions": {"rev-vdW-DF2": "none", "r²SCAN+rVV10": "none", "optB88-vdW": "375 to 400 °C", "RPBE": "none"}}}